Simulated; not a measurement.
{"formula": "Na2TbPuTe4", "space_group": "P2/m", "property": "magnetic ground state among collinear orders", "method": {"name": "r²SCAN+rVV10", "program": "our DFT code", "known_error": "On compounds of Ce, Yb and the actinides in our tests, it told rightly whether a magnet has a net moment or is an antiferromagnet in 29 of 41, and gave moments to 30 of 43 that have no magnetic order."}, "notes": ["The moments are spins alone, and a site's is that within a sphere whose radius is about 0.4 of its atom's shortest bond.", "Tb is calculated as trivalent, with its 4f electrons held in the core, so their moment and levels are left out. Its PAW file is pslibrary's, regenerated with an added f projector that was set by agreement with VASP.", "A partly filled 5f shell has several states in r²SCAN, and a calculation can end in one that is up to 0.1 eV per atom above the lowest, with another gap and another ranking of the magnetic orders.", "The moments on plutonium are the spins alone, without the orbital moment, which opposes the spin and is usually as large or larger. The real moments on plutonium, and their order, may be quite different, or they may vanish. With five 5f electrons plutonium's real moment is about 1 μB at most, and with six it is zero, so a larger spin here doesn't mean a larger real moment.", "Spin–orbit coupling, which is left out, splits the 5f bands of plutonium, and may change the band gap markedly.", "With moments on an open 5f shell, the gap in r²SCAN+rVV10 was typically one to two thirds of HSE06's in our tests, both without spin–orbit coupling, which may narrow them."], "caution": "Some of these results are doubtful; see the notes after them.", "values": {"magnetic_order_without_4f_moments": "antiferromagnetic", "kind_of_order_is_decided_in_this_method": true, "net_moment_without_4f_moments_μB_per_formula_unit": 0.0, "site_moments_without_4f_moments_μB": {"Pu": [4.96, -4.96]}, "list_of_orders": [{"order": "spins opposed in all of the Pu–Pu pairs at 4.48 Å, all at 7.70 Å and none at 7.83 Å", "energy_meV_per_magnetic_atom": -3.3}, {"order": "spins opposed in all of the Pu–Pu pairs at 4.48 Å, half at 7.70 Å and none at 7.83 Å", "energy_meV_per_magnetic_atom": -3.1}, {"order": "spins opposed in all of the Pu–Pu pairs at 4.48 Å, none at 7.70 Å and all at 7.83 Å", "energy_meV_per_magnetic_atom": -2.8}, {"order": "spins opposed in all of the Pu–Pu pairs at 4.48 Å, none at 7.70 Å and none at 7.83 Å", "energy_meV_per_magnetic_atom": -2.8}, {"order": "the ground state's order (spins opposed in all of the Pu–Pu pairs at 4.48 Å, all at 7.70 Å and all at 7.83 Å)", "energy_meV_per_magnetic_atom": -0.7}, {"order": "parallel spins", "energy_meV_per_magnetic_atom": 0}]}, "structure": {"cell": {"a": 7.751, "b": 4.447, "c": 7.818, "beta": 109.15}, "sites": [["Na", "1a", 0, 0, 0], ["Na", "1e", 0.5, 0.5, 0], ["Tb", "1f", 0, 0.5, 0.5], ["Pu", "1g", 0.5, 0, 0.5], ["Te", "2m", 0.2411, 0, 0.7371], ["Te", "2n", 0.2492, 0.5, 0.2614]], "relaxed_in": "r²SCAN+rVV10", "starting_structure": "a calculated one from the Alexandria database"}, "ground_state": {"method": "r²SCAN+rVV10", "program": "our DFT code", "energy_above_hull_meV_per_atom": 0}, "notes_on_the_results": {"notes": ["By their coarse meshes of k-points, the list's energies can be several meV off.", "Spins are opposed in all of the Pu–Pu pairs at 4.45 Å. The spins form alternating (1 1 −1) layers, 3.6 Å apart.", "This is the lowest state found from 11 collinear starts. The list's distances and energies, per Pu, are from rougher runs with fewer k-points, on the structure relaxed from parallel spins. With the two compared states relaxed and with the full k-points, this state lies 4.8 meV per Pu below parallel spins. The order that is lowest in the list ends 1.6 meV per Pu above this one. The list leaves out further states, from −2.8 up.", "A further run with spin–orbit coupling gave no result, since in it the electrons did not reach self-consistency."]}}